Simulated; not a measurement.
{"formula": "Ba2OSe", "space_group": "Pmn2_1", "property": "point defect", "of": {"defect": "F on O's site"}, "method": {"name": "HSE06 supercell at one k-point, with the atoms held where r²SCAN+rVV10 left them after a search in PBEsol, and corrected for its size", "program": "VASP 6.6.1, with our DFT code for the band gap and the permittivities, and pydefect 0.10.1 for the correction"}, "notes": ["Charges from +1 to −1 were calculated, in a supercell of 48 atoms whose images lie 10.7 Å apart. There, at one mean-value k-point, away from Γ, VASP relaxed ten defect structures with PBEsol, and then, with r²SCAN+rVV10, the best at each charge that the defect held. A relaxation stops, often at its first step in the second functional, once it is predicted to gain under 4 meV more in the first or 8 meV in the second, and that gain is counted. One that runs out of steps may have up to 50 meV left. The size correction (after Kumagai and Oba) uses a static permittivity of 13 to 22 by axis.", "Only the nearest neighbours are listed, so longer bonds may be left out.", "The remaining notes are on the crystal's structure and ground state.", "The gap in r²SCAN+rVV10 is typically 20 to 30% too narrow, by our tests."], "caution": "Some of these results are doubtful; see the notes after them.", "values": {"host_band_gap_eV": 2.9, "stable_charges": [1, 0], "transition_levels": [{"charges": "+1/0", "above_valence_band_eV": 2.88, "below_conduction_band_eV": 0.02, "kind": "shallow donor"}]}, "structure": {"cell": {"a": 4.107, "b": 8.483, "c": 6.553}, "sites": [["Ba", "2a", 0, 0.07, 0], ["Ba", "2a", 0, 0.6508, 0.0856], ["O", "2a", 0, 0.1251, 0.6207], ["Se", "2a", 0, 0.6479, 0.5933]], "relaxed_in": "r²SCAN+rVV10", "starting_structure": "a calculated one from the Open Quantum Materials Database"}, "ground_state": {"method": "r²SCAN+rVV10", "program": "our DFT code", "energy_above_hull_meV_per_atom": 104, "magnetic_order": "none"}, "notes_on_the_results": {"notes": ["VASP then ran HSE06 on two of the defect's structures and on the perfect cell, with the atoms held. Those are the states that were stable in r²SCAN or might become so, and the hybrid hasn't tested any other charge. The valence-band top is the perfect cell's highest level, moved by r²SCAN's step from its k-point to the true top, and the gap of 2.9 eV is HSE06's by our DFT code.", "As the Fermi level rises through the gap, the defect's charge goes from +1 to 0. (+1/0) is shallow: no deeper state of its electron was found, and a hydrogen-like model with a calculated band mass of 0.45 free-electron masses binds it by roughly 0.022 eV. No negative state was found to be stable in the gap.", "Counting from the valence-band top, the study from r²SCAN+rVV10's energies, in the same gap, has (+1/0) shallow, about 0.022 eV from the conduction-band bottom by a hydrogen-like model.", "At a charge of +1, it has 5 Ba at 2.68 to 2.96 Å, where O had 5 Ba at 2.53 to 2.81 Å.", "In HSE06 some of the charge is in a band at a charge of 0, so that state is left out.", "At a charge of −1 the extra electrons spread widely from each of the search's usual starting structures that settled in PBEsol, whose conduction band lies too low. So four distorted starting structures were relaxed again at a k-point where that band lies 0.37 eV higher. None gave a settled structure with those electrons localised in the gap. A DX centre isn't ruled out.", "These further numbers aren't settled. A state at a charge of 0 isn't counted, since some of the charge is in a band. If it is counted, then by HSE06's own states, at +1 and 0, (+1/0) lies 0.02 eV inside the conduction band. The energy of so spread an electron depends on the cell. At its one k-point, the perfect crystal's lowest empty level lies 0.32 eV above the conduction-band bottom, and the electron gains up to 0.10 eV by exchange with itself.", "A shallow level's depth isn't the hybrid's own, since the model takes its mass and permittivity from the study in r²SCAN. HSE06 often makes so wide a gap too narrow, by a few tenths of an eV or, in the widest, by over 2 eV, so levels may lie further from one edge or both than is given, and one just inside the true gap may be missed.", "The remaining notes are on the crystal's structure and ground state.", "Another structure of this formula, one built by analogy with a form of Ba₂OTe, in space group P4/nmm, lies 75 meV per atom below the crystal."], "on_the_method": {"known_error": "Twenty donors' levels were 0.13 eV from measured ones on average, but the eight deeper than 0.1 eV were 0.3 off and the worst 1.2."}}, "run_times": {"this_property": ["Our DFT code, r²SCAN single point, 2 runs (8 atoms): 15 s (54 k-points) and 27 s (168 k-points) on 4 vCPUs (Intel Xeon).", "Our DFT code, r²SCAN single point with band energies, 3 runs (8 atoms): from 15 s (54 k-points, bands at 4 k-points) to 45 s (54 k-points, bands at 84 k-points) on 4 vCPUs (Intel Xeon), summing to 77 s.", "Our DFT code, HSE06 single point with band energies (8 atoms, 54 k-points, bands at 4 k-points): 80 s on 16 vCPUs (Intel Xeon).", "Our DFT code, r²SCAN DFPT Γ-point phonons, permittivity and Born charges with their ground state (8 atoms, 72 k-points, further k-points of its own for the field's response): 55 s on 16 vCPUs (Intel Xeon).", "pydefect, finite-size charge corrections, 10 runs: 2 s each on 4 vCPUs (AMD EPYC), summing to 20 s.", "Its runs, timed or not, include those on the perfect crystal, and the semilocal search for the defect's structures."]}}